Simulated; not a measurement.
{"formula": "Fe4Rh2Pd3", "space_group": "P-3m1", "property": "electric field gradients and quadrupole couplings", "method": {"name": "r²SCAN", "program": "our DFT code", "known_error": "In our tests on 74 crystals, none a known magnet or with a U, 83 quadrupole couplings lay typically 10% from the measured ones, but small ones can be far off, and in four salts with nearly degenerate d orbitals Fe's Mössbauer splittings were mostly 1.6 to 3 times too large."}, "notes": ["The gradients are for atoms at rest. Vzz is the tensor's principal value of largest size. A coupling is the size of eQVzz/h, for the isotope's tabulated quadrupole moment Q (Stone, IAEA, INDC(NDS)-0833, 2021). A site's number counts its element's sites in the structure's order.", "The gradients are those of the magnetic state, whose order, uneven filling of the orbitals or slight distortion can give a site a gradient or an asymmetry that the structure's symmetry forbids. Where it makes a site's atoms differ, the largest is given. An NQR line leaves out the hyperfine field of that order, which would split it.", "The remaining notes are on the crystal's structure and ground state.", "r²SCAN puts the magnetic metals Cr, Fe and Co too low in energy beside many of their compounds, so one that has been made can seem unstable, most of all where that element is among its competing phases.", "r²SCAN can give a metal moments that are too large, or that the real one lacks, and can choose the wrong order."], "caution": "Some of these results are doubtful; see the notes after them.", "values": {"sites": {"Fe1": {"Vzz_1e21_V_per_m2": -3.53, "asymmetry": 0.0}, "Fe2": {"Vzz_1e21_V_per_m2": -2.86, "asymmetry": 0.03}, "Rh": {"Vzz_1e21_V_per_m2": -2.2, "asymmetry": 0.02}, "Pd1": {"Vzz_1e21_V_per_m2": -0.53, "asymmetry": 0.13, "Vzz_axis": "along c (towards a neighbouring Fe)", "isotope": "105Pd", "quadrupole_coupling_size_MHz": 8.39, "highest_NQR_line_MHz": 2.51}, "Pd2": {"Vzz_1e21_V_per_m2": -1.03, "asymmetry": 0.0, "Vzz_axis": "along c (towards a neighbouring Fe)", "isotope": "105Pd", "quadrupole_coupling_size_MHz": 16.4, "highest_NQR_line_MHz": 4.92}}}, "structure": {"cell": {"a": 4.276, "c": 7.871}, "sites": [["Fe", "2c", 0, 0, 0.3439], ["Fe", "2d", "1/3", "2/3", 0.1068], ["Rh", "2d", "1/3", "2/3", 0.7868], ["Pd", "1a", 0, 0, 0], ["Pd", "2d", "1/3", "2/3", 0.4232]], "relaxed_in": "r²SCAN", "starting_structure": "a calculated one from the Alexandria database"}, "ground_state": {"method": "r²SCAN", "program": "our DFT code", "energy_above_hull_meV_per_atom": 77, "magnetic_order": "ferromagnetic"}, "notes_on_the_results": {"notes": ["By Löwdin's projections, Pd1's d orbitals hold 9.35 electrons, and dxy + dx²−y² − (dxz + dyz)/2 − dz² is −0.03, with z along the axis of Vzz; Pd2's d orbitals hold 9.33 electrons, and dxy + dx²−y² − (dxz + dyz)/2 − dz² is −0.01, with z along the axis of Vzz. These counts move charge from anions to cations, so they compare only between sites with like neighbours, and to about 0.03 electron. A positive imbalance makes Vzz more positive, but uneven p orbitals, which aren't counted, often outweigh it.", "The gradient at Pd1 and Pd2 is what is left of large parts that cancel. In our repeats of gradients over 0.3 × 10²¹ V/m² that passed our other checks, our DFT code's and VASP's sizes differed by over a quarter at 3 of 36 sites of Pd and 12 of 55 of Pt.", "At Fe1, Fe2 and Rh, a coarser mesh of k-points may change the gradient by up to a quarter, or by 0.04 × 10²¹ V/m² where it is small.", "The remaining notes are on the crystal's structure and ground state.", "The crystal's relaxation began in space group C2/m with 9 atoms in the primitive cell, and ended within 0.03 Å of the higher symmetry of space group P-3m1.", "The ground state leaves out spin–orbit coupling, which is strong on Rh, and can change or remove the moments, and with them the order and any gap."]}, "run_times": {"this_property": ["Our DFT code, r²SCAN single point with electric field gradients, 2 runs (9 atoms, spin-polarised): 2.0 min (1,575 k-points) and 2.6 min (3,249 k-points) on 16 vCPUs.", "Our DFT code, r²SCAN single point (9 atoms, 784 k-points, spin-polarised): 60 s on 16 vCPUs (AMD EPYC).", "Together these used 90 vCPU-minutes."]}}